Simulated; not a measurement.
{"material": "amorphous Si₀.₈Sr₀.₂O₁.₃₁N₀.₃₃ on GaN", "family": "amorphous insulators on GaN and silicon carbide", "design": {"channel": "GaN", "host": "Si", "guest": "Sr", "share": 0.2, "nitrogen": 0.2}, "what": "one cell of amorphous Si₀.₈Sr₀.₂O₁.₃₁N₀.₃₃", "formula": "Sr9N14O58Si35", "method": "Quenched from the melt with the learned potential PET-MAD, which also gave the vibrations, and relaxed with its cell in r²SCAN (our DFT code). The gap with vibrations is from one snapshot, so its difference from the gap at rest is noisy. A gap is at Γ. It passes over one filled level for every 20 anions, and up to as many empty ones that are spread over fewer than ten atoms. The optical permittivity is from r²SCAN in VASP.", "check_against_measurements": {"summary": "Barriers for holes were compared with 18 photoemission values from three groups, mostly of simple oxides on GaN. A change of insulator within one group's values was 0.63 eV off, against 1.03 eV for predicting no change, but among the metal oxides alone it was hardly better than predicting no change. Barriers for electrons failed the same check (1.6 eV off, no better than no change), and oxynitrides, the interface's own dipole and the other properties are unchecked.", "properties": {"barrier for holes": {"bar": "missed, with an error in a change of 0.63 eV, where 0.5 was allowed and predicting no change gives 1.03", "least_change_taken_as_resolved": "0.65 eV"}}, "failed": {"barrier for electrons": "an error in a change of 1.63 eV, against a bar of 0.50 and 1.60 for predicting no change"}}, "known_limit": "Against 12 measured cases on GaN and SiC, ten of this method's conduction edges were within about 0.8 eV, as often high as low. MgO's was about 3 eV too low, and that of an oxide of Al and Ti 1.5 eV too high. So a change in the barrier for electrons between insulators was no better than predicting none.", "caveats": ["By our own rule, a cell is partly crystallised if its cations' strongest Bragg peak is over half a perfect crystal's. Glassy ones have 0.15 to 0.4 of it, and some lie between.", "The hybrid's gaps of these glasses can miss those of real films by about 2 eV either way. Silica's is 9.9 eV against a measured 8.9 (Afanas'ev and Stesmans, 2000), and MgO's barriers on GaN are 2.3 eV for holes and 0.1 for electrons, against a measured 1.2 and 2.8 (Supardan and colleagues, 2019)."], "quench_ps": 14.1, "partly_crystallised": false, "density_g_cm3": 2.705, "optical_permittivity_zz": 2.45, "gap_ev": {"r2scan": 3.948, "hse06": 4.814, "dielectric_dependent_pbe0": 6.93, "dielectric_dependent_pbe0_with_vibrations": 7.061}, "cations": {"Si": {"anions_around": 3.943, "median_bond_angstrom": 1.644}, "Sr": {"anions_around": 5.778, "median_bond_angstrom": 2.603}}, "largest_force_left_ev_angstrom": 0.051, "structure_from_learned_potential": {"lattice_angstrom": [[12.102, 0.0, 0.0], [0.0, 12.102, 0.0], [0.0, 0.0, 12.102]], "sites_fractional": [["Si", 0.5491, 0.5429, 0.415], ["O", 0.296, 0.0533, 0.7935], ["O", 0.9493, 0.3427, 0.3552], ["O", 0.4969, 0.4889, 0.5243], ["O", 0.2772, 0.6516, 0.9753], ["O", 0.344, 0.452, 0.894], ["Si", 0.1412, 0.3372, 0.0452], ["Si", 0.951, 0.2819, 0.0487], ["O", 0.3579, 0.4943, 0.1056], ["Sr", 0.9263, 0.0449, 0.2141], ["N", 0.0596, 0.7149, 0.196], ["O", 0.1612, 0.4668, 0.0033], ["Si", 0.0029, 0.42, 0.2533], ["Sr", 0.206, 0.0461, 0.0463], ["O", 0.0967, 0.7762, 0.9664], ["O", 0.6712, 0.307, 0.7739], ["O", 0.4424, 0.8733, 0.4337], ["Sr", 0.0326, 0.5253, 0.7697], ["O", 0.6572, 0.1033, 0.4812], ["O", 0.0573, 0.9844, 0.6398], ["Si", 0.6327, 0.5419, 0.0408], ["Si", 0.1366, 0.6266, 0.2597], ["N", 0.041, 0.3306, 0.1498], ["O", 0.2644, 0.9817, 0.3721], ["Si", 0.692, 0.4176, 0.8475], ["Si", 0.1092, 0.8158, 0.1187], ["O", 0.2521, 0.2688, 0.0599], ["N", 0.1053, 0.4984, 0.2962], ["O", 0.0057, 0.6491, 0.615], ["O", 0.6516, 0.2262, 0.0059], ["O", 0.5145, 0.8785, 0.0908], ["O", 0.0497, 0.2875, 0.9533], ["O", 0.8966, 0.493, 0.2086], ["O", 0.3546, 0.3315, 0.4823], ["Si", 0.9964, 0.969, 0.5232], ["Si", 0.2859, 0.5189, 0.9982], ["O", 0.8573, 0.3769, 0.0284], ["O", 0.3675, 0.4241, 0.6824], ["O", 0.584, 0.2628, 0.2103], ["Si", 0.3703, 0.45, 0.5524], ["Si", 0.6159, 0.164, 0.1151], ["O", 0.6782, 0.5766, 0.4305], ["Si", 0.1652, 0.0727, 0.3507], ["O", 0.7304, 0.3517, 0.3452], ["N", 0.5965, 0.461, 0.9325], ["N", 0.8547, 0.0077, 0.5423], ["Si", 0.5683, 0.9886, 0.7377], ["Si", 0.3182, 0.2019, 0.4908], ["O", 0.2793, 0.1752, 0.6148], ["O", 0.89, 0.0531, 0.7529], ["Si", 0.5319, 0.994, 0.149], ["Si", 0.0006, 0.8984, 0.9587], ["Si", 0.3539, 0.3633, 0.7968], ["Si", 0.7042, 0.7054, 0.4618], ["O", 0.5356, 0.4492, 0.3181], ["Si", 0.8037, 0.5996, 0.885], ["N", 0.8742, 0.8274, 0.6912], ["O", 0.5251, 0.0062, 0.6141], ["Si", 0.8511, 0.7824, 0.8257], ["Si", 0.8244, 0.9597, 0.6768], ["Si", 0.0301, 0.0417, 0.7614], ["O", 0.484, 0.1134, 0.0933], ["Si", 0.9297, 0.7493, 0.582], ["O", 0.0983, 0.1569, 0.7421], ["O", 0.8976, 0.1635, 0.06], ["O", 0.2355, 0.8569, 0.1226], ["O", 0.5361, 0.2218, 0.6219], ["N", 0.8651, 0.8755, 0.9252], ["O", 0.8269, 0.7182, 0.5002], ["N", 0.0202, 0.9206, 0.0935], ["N", 0.7763, 0.5874, 0.0233], ["O", 0.6, 0.7458, 0.5434], ["N", 0.6696, 0.0378, 0.1477], ["O", 0.4742, 0.9205, 0.8005], ["O", 0.216, 0.1863, 0.4062], ["O", 0.7324, 0.7135, 0.8469], ["Si", 0.8365, 0.2868, 0.3919], ["N", 0.6802, 0.4585, 0.151], ["Sr", 0.6944, 0.7976, 0.0582], ["Sr", 0.2066, 0.7156, 0.5842], ["Sr", 0.4527, 0.3184, 0.0328], ["O", 0.6984, 0.9517, 0.727], ["O", 0.8202, 0.2476, 0.5226], ["Sr", 0.773, 0.0847, 0.9308], ["Sr", 0.3015, 0.4514, 0.3021], ["O", 0.9219, 0.6653, 0.8525], ["O", 0.4613, 0.2849, 0.8209], ["O", 0.0017, 0.836, 0.5031], ["O", 0.5628, 0.6465, 0.075], ["O", 0.6522, 0.7856, 0.3603], ["O", 0.8291, 0.1516, 0.3559], ["O", 0.5866, 0.1082, 0.8004], ["O", 0.2643, 0.6473, 0.2847], ["O", 0.0528, 0.0334, 0.4213], ["Si", 0.5374, 0.1149, 0.5385], ["Si", 0.3976, 0.9909, 0.3802], ["O", 0.4622, 0.9936, 0.2659], ["N", 0.8049, 0.4835, 0.8102], ["Sr", 0.3881, 0.727, 0.1432], ["N", 0.0693, 0.9848, 0.8766], ["Si", 0.2315, 0.1591, 0.7384], ["O", 0.3043, 0.8706, 0.6576], ["Si", 0.5637, 0.2319, 0.7534], ["Si", 0.2069, 0.737, 0.8918], ["Si", 0.7897, 0.1189, 0.4835], ["Si", 0.5313, 0.7768, 0.4287], ["N", 0.4252, 0.1126, 0.4541], ["O", 0.2534, 0.2768, 0.8015], ["O", 0.1756, 0.6687, 0.784], ["O", 0.2821, 0.5361, 0.5132], ["Si", 0.3362, 0.9193, 0.773], ["O", 0.2858, 0.8461, 0.8758], ["O", 0.4809, 0.6577, 0.3827], ["Si", 0.8138, 0.4781, 0.1066], ["Si", 0.6357, 0.3793, 0.2544], ["O", 0.127, 0.0889, 0.2288]]}, "structure_after_r2scan": {"lattice_angstrom": [[12.051, 0.228, 0.415], [0.228, 11.935, -0.074], [0.415, -0.074, 12.378]], "sites_fractional": [["Si", 0.5485, 0.5337, 0.4319], ["O", 0.288, 0.0532, 0.7913], ["O", 0.9408, 0.3693, 0.3705], ["O", 0.4882, 0.4773, 0.5372], ["O", 0.2656, 0.6499, 0.9706], ["O", 0.3334, 0.453, 0.8906], ["Si", 0.1486, 0.3319, 0.0666], ["Si", 0.9607, 0.2746, 0.0852], ["O", 0.3521, 0.4991, 0.0993], ["Sr", 0.9352, 0.0194, 0.2361], ["N", 0.0488, 0.74, 0.1964], ["O", 0.1559, 0.4601, 0.0163], ["Si", 0.9982, 0.4393, 0.2646], ["Sr", 0.1934, 0.0586, 0.0354], ["O", 0.0896, 0.774, 0.9592], ["O", 0.6658, 0.3136, 0.7597], ["O", 0.4547, 0.8759, 0.4374], ["Sr", 0.0441, 0.5193, 0.7424], ["O", 0.6623, 0.1011, 0.4697], ["O", 0.0592, 0.9786, 0.6309], ["Si", 0.6385, 0.5386, 0.0426], ["Si", 0.127, 0.6501, 0.2573], ["N", 0.0469, 0.3367, 0.1733], ["O", 0.2717, 0.9755, 0.3758], ["Si", 0.6949, 0.414, 0.8418], ["Si", 0.1003, 0.8276, 0.105], ["O", 0.2657, 0.2688, 0.072], ["N", 0.0958, 0.5236, 0.2994], ["O", 0.0167, 0.6487, 0.6058], ["O", 0.6622, 0.2206, 0.0056], ["O", 0.5148, 0.8832, 0.0779], ["O", 0.0674, 0.2528, 0.9931], ["O", 0.8925, 0.5054, 0.2106], ["O", 0.345, 0.3312, 0.4803], ["Si", 0.9959, 0.9677, 0.5214], ["Si", 0.2767, 0.5175, 0.9999], ["O", 0.878, 0.3728, 0.041], ["O", 0.3243, 0.427, 0.6793], ["O", 0.5851, 0.2648, 0.2084], ["Si", 0.3564, 0.4479, 0.5521], ["Si", 0.6193, 0.1632, 0.115], ["O", 0.6776, 0.5598, 0.4511], ["Si", 0.1716, 0.0679, 0.3515], ["O", 0.7312, 0.345, 0.3353], ["N", 0.603, 0.4581, 0.9373], ["N", 0.8553, 0.0139, 0.5476], ["Si", 0.5642, 0.9938, 0.7331], ["Si", 0.315, 0.1996, 0.4903], ["O", 0.2775, 0.1778, 0.6156], ["O", 0.8863, 0.0525, 0.7525], ["Si", 0.5332, 0.9944, 0.1436], ["Si", 0.9989, 0.8939, 0.9456], ["Si", 0.3363, 0.3658, 0.7921], ["Si", 0.7079, 0.6903, 0.4743], ["O", 0.537, 0.4488, 0.3286], ["Si", 0.812, 0.5907, 0.8819], ["N", 0.8747, 0.8248, 0.6882], ["O", 0.5309, 0.0081, 0.6104], ["Si", 0.8529, 0.7761, 0.8199], ["Si", 0.8221, 0.9611, 0.6791], ["Si", 0.0269, 0.0375, 0.7513], ["O", 0.4873, 0.1189, 0.0982], ["Si", 0.9311, 0.7449, 0.5774], ["O", 0.0901, 0.1564, 0.7355], ["O", 0.8954, 0.1657, 0.1121], ["O", 0.2264, 0.8648, 0.0993], ["O", 0.538, 0.227, 0.6093], ["N", 0.865, 0.8685, 0.9189], ["O", 0.8303, 0.7012, 0.5077], ["N", 0.0109, 0.9339, 0.0743], ["N", 0.7829, 0.5814, 0.019], ["O", 0.6009, 0.7442, 0.5536], ["N", 0.6711, 0.0322, 0.1422], ["O", 0.4695, 0.9233, 0.7939], ["O", 0.2155, 0.181, 0.411], ["O", 0.7366, 0.7058, 0.8475], ["Si", 0.8353, 0.2954, 0.3955], ["N", 0.6835, 0.4594, 0.152], ["Sr", 0.6992, 0.7969, 0.0554], ["Sr", 0.2118, 0.7271, 0.5808], ["Sr", 0.4585, 0.3178, 0.0196], ["O", 0.6946, 0.9521, 0.7274], ["O", 0.803, 0.2589, 0.5234], ["Sr", 0.8101, 0.0848, 0.959], ["Sr", 0.2995, 0.4734, 0.3039], ["O", 0.9284, 0.6565, 0.8403], ["O", 0.4541, 0.2997, 0.802], ["O", 0.997, 0.8335, 0.4955], ["O", 0.5655, 0.6472, 0.0773], ["O", 0.6634, 0.7665, 0.371], ["O", 0.8502, 0.1567, 0.3651], ["O", 0.5728, 0.1176, 0.789], ["O", 0.2549, 0.6694, 0.2754], ["O", 0.0557, 0.0296, 0.4208], ["Si", 0.5397, 0.1141, 0.5316], ["Si", 0.4049, 0.9882, 0.38], ["O", 0.4658, 0.9844, 0.2626], ["N", 0.8134, 0.4723, 0.8084], ["Sr", 0.3827, 0.7375, 0.1218], ["N", 0.0654, 0.9783, 0.8603], ["Si", 0.2242, 0.1591, 0.737], ["O", 0.3106, 0.8732, 0.6529], ["Si", 0.5607, 0.2399, 0.7368], ["Si", 0.2047, 0.7321, 0.8829], ["Si", 0.7914, 0.1252, 0.4859], ["Si", 0.5387, 0.7715, 0.4405], ["N", 0.4288, 0.1108, 0.4523], ["O", 0.2418, 0.2742, 0.8065], ["O", 0.1786, 0.665, 0.7765], ["O", 0.279, 0.5417, 0.5053], ["Si", 0.3349, 0.9181, 0.7676], ["O", 0.2838, 0.8393, 0.8653], ["O", 0.4821, 0.6536, 0.4066], ["Si", 0.8201, 0.4796, 0.109], ["Si", 0.6369, 0.3785, 0.2533], ["O", 0.1366, 0.0792, 0.2327]]}, "run_times": ["r²SCAN and HSE06 on the channel's crystal in our DFT code (4 atoms): 11 s on 16 vCPUs (Intel Xeon).", "melt, quench and vibrations of the glass with PET-MAD, 6 runs (116 atoms): 1,119 to 1,646 s each on 4 vCPUs (AMD EPYC, Intel Xeon).", "r²SCAN relaxation of the glass in our DFT code, 6 runs (116 atoms): 174 to 798 s each on 16 vCPUs (Intel Xeon).", "levels of the glass in our DFT code, once with HSE06 and twice with dielectric-dependent PBE0, 6 runs (116 atoms): 270 to 473 s each on 16 vCPUs (AMD EPYC, Intel Xeon).", "melt and quench of the insulator on the channel with PET-MAD, 10 runs (295 atoms): 557 to 1,597 s each on 16 vCPUs (AMD EPYC, Intel Xeon).", "r²SCAN relaxation of the stack in our DFT code, 10 runs (385 atoms): 408 to 1,336 s each on 16 vCPUs (Intel Xeon)."]}